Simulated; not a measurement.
{"formula": "Ce6CO5", "space_group": "C2/m", "property": "electric field gradients and quadrupole couplings", "method": {"name": "r²SCAN", "program": "dft", "known_error": "In our tests on 74 crystals, none a known magnet or with a U, 83 quadrupole couplings lay typically 10% from the measured ones, but small ones can be far off, and in four salts with nearly degenerate d orbitals Fe's Mössbauer splittings were mostly 1.6 to 3 times too large."}, "notes": ["The gradients are for atoms at rest. Vzz is the tensor's principal value of largest size. A coupling is the size of eQVzz/h, for the isotope's tabulated quadrupole moment Q (Stone, IAEA, INDC(NDS)-0833, 2021). A site's number counts its element's sites in the structure's order.", "Spin–orbit coupling is left out, which can move the gradients at and beside Ce. In our tests it moved some heavy elements' by next to nothing, and Bi's in Bi₂Se₃ by over half.", "The gradients are those of the magnetic state, whose order, uneven filling of the orbitals or slight distortion can give a site a gradient or an asymmetry that the structure's symmetry forbids. Where it makes a site's atoms differ, the largest is given. An NQR line leaves out the hyperfine field of that order, which would split it.", "The remaining notes are on the crystal's structure and ground state.", "r²SCAN leaves the 4f electron of trivalent Ce at the Fermi level, which can make an insulator a metal. A partly filled 4f shell has several states in r²SCAN, and a calculation can end in one that is up to 0.1 eV per atom above the lowest.", "Without a U, r²SCAN can turn an insulating oxide or halide with moments into a metal.", "r²SCAN can give a metal moments that are too large, or that the real one lacks, and can choose the wrong order."], "caution": "Some of these results are doubtful; see the notes after them.", "structure": {"cell": {"a": 6.197, "b": 10.747, "c": 6.202, "beta": 109.59}, "sites": [["Ce", "4i", 0.2508, 0, 0.7513], ["Ce", "8j", 0.2501, 0.3336, 0.7495], ["C", "2a", 0, 0, 0], ["O", "2d", 0, 0.5, 0.5], ["O", "4g", 0, 0.3325, 0], ["O", "4h", 0, 0.1607, 0.5]], "relaxed_in": "r²SCAN", "starting_structure": "a calculated one from the Alexandria database"}, "values": {"sites": {"Ce1": {"Vzz_1e21_V_per_m2": null}, "Ce2": {"Vzz_1e21_V_per_m2": null}, "C": {"Vzz_1e21_V_per_m2": -0.06, "asymmetry": 0.58}, "O1": {"Vzz_1e21_V_per_m2": 0.2, "asymmetry": 0.83, "Vzz_axis": "along b", "isotope": "17O", "quadrupole_coupling_size_MHz": 0.125, "highest_NQR_line_MHz": 0.034}, "O2": {"Vzz_1e21_V_per_m2": 0.2, "asymmetry": 0.4, "Vzz_axis": "at 77° to its shortest bond (to Ce)", "isotope": "17O", "quadrupole_coupling_size_MHz": 0.122, "highest_NQR_line_MHz": 0.035}, "O3": {"Vzz_1e21_V_per_m2": 0.21, "asymmetry": 0.12, "Vzz_axis": "at 80° to its shortest bond (to Ce)", "isotope": "17O", "quadrupole_coupling_size_MHz": 0.131, "highest_NQR_line_MHz": 0.039}}}, "ground_state": {"method": "r²SCAN", "program": "dft", "energy_above_hull_meV_per_atom": 0, "magnetic_order": "antiferromagnetic", "kind_of_order_is_decided_in_this_method": false}, "notes_on_the_results": {"notes": ["In 10²¹ V/m², Vzz comes out as −7.81 (asymmetry 0.10) at Ce1 and −8.1 (asymmetry 0.23) at Ce2. That isn't given as a value, since the f shell may be partly filled, and this calculation can't be relied on for which of its orbitals are filled.", "By Löwdin's projections, O1's p orbital along the axis of Vzz holds 1.62 electrons, and the two across it 1.62 each on average; O2's p orbital along the axis of Vzz holds 1.62 electrons, and the two across it 1.62 each on average; O3's p orbital along the axis of Vzz holds 1.62 electrons, and the two across it 1.62 each on average. These counts move charge from anions to cations, so they compare only between sites with like neighbours, and to about 0.03 electron. In our tests an imbalance of under 0.2 electron followed the gradient poorly.", "At C, a coarser mesh of k-points may change the gradient by up to a quarter, or by 0.04 × 10²¹ V/m² where it is small.", "Where the asymmetry is near 1, Vzz's sign and axis say little.", "The remaining notes are on the crystal's structure and ground state.", "The magnetic order is undecided, since the lowest states are too close to rank with confidence."]}, "run_times": {"this_property": ["r²SCAN single point with electric field gradients, 2 runs (24 atoms, spin-polarised): 2.6 min (256 k-points) and 6.0 min (486 k-points) on 16 vCPUs (Intel Xeon).", "r²SCAN single point (24 atoms, 256 k-points, spin-polarised): 4.1 min on 16 vCPUs (Intel Xeon).", "Together these used 3.4 vCPU-hours."]}}